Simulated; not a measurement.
{"formula": "MgRh2Si", "space_group": "P4/mmm", "property": "electric field gradients and quadrupole couplings", "method": {"name": "r²SCAN", "program": "dft", "known_error": "In our tests on 74 crystals, 83 quadrupole couplings of various elements lay typically 10% from the measured ones, and within 25% four times in five, though small ones can be far off."}, "notes": ["The gradients are for atoms at rest. Vzz is the tensor's principal value of largest size. A coupling is the size of eQVzz/h, for the isotope's tabulated quadrupole moment Q (Stone, IAEA, INDC(NDS)-0833, 2021)."], "caution": "Some of these results are doubtful; see the notes after them.", "structure": {"cell": {"a": 2.927, "c": 6.369}, "sites": [["Mg", "1a", 0, 0, 0], ["Rh", "2h", 0.5, 0.5, 0.2825], ["Si", "1b", 0, 0, 0.5]], "relaxed_in": "r²SCAN", "starting_structure": "a calculated one from the Open Quantum Materials Database"}, "values": {"sites": {"Mg": {"Vzz_1e21_V_per_m2": 0.53, "asymmetry": 0.0, "Vzz_axis": "along c", "isotope": "25Mg", "quadrupole_coupling_size_MHz": 2.54, "highest_NQR_line_MHz": 0.761}, "Rh": {"Vzz_1e21_V_per_m2": 0.45, "asymmetry": 0.0}, "Si": {"Vzz_1e21_V_per_m2": -1.88, "asymmetry": 0.0}}}, "ground_state": {"method": "r²SCAN", "program": "dft", "energy_above_hull_meV_per_atom": 9, "magnetic_order": "none"}, "notes_on_the_results": {"notes": ["At Rh and Si, a coarser mesh of k-points may change the gradient by up to a quarter, or by 0.04 × 10²¹ V/m² where it is small.", "The remaining notes are on the crystal's structure and ground state.", "The crystal lies 9 meV per atom above another structure of this formula, one from the Materials Project in space group Fm-3m."]}, "run_times": {"this_property": ["r²SCAN single point with electric field gradients (4 atoms, 18,502 k-points): 14 s on 16 vCPUs (AMD EPYC).", "r²SCAN single point with electric field gradients (4 atoms, 7,056 k-points): 20 s on 4 vCPUs (AMD EPYC).", "Together these used 5.1 vCPU-minutes."]}}